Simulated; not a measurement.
{"formula": "In4GaBr5", "space_group": "I4/m", "property": "spin–orbit splittings at the band edges", "method": {"name": "r²SCAN with spin–orbit coupling", "program": "dft", "known_error": "In our tests on 11 semiconductors with no atom heavier than tellurium, r²SCAN's split-off energies were typically 5% under the measured ones (in Carrier and Wei, arXiv:cond-mat/0403409), while its gaps are usually too narrow, and its spin splittings have had only one test against measurement (Sakano et al., arXiv:1205.3005)."}, "notes": ["The bands, and so the gap, were made self-consistent with spin–orbit coupling, with no atom moved.", "The crystal has an inversion, which with time reversal keeps every level twofold, so no band's spins are split.", "Coordinates of k are in the reciprocal axes of the conventional cell.", "The remaining notes are on the crystal's structure and ground state.", "The gap of a halide in r²SCAN+rVV10 is typically 25 to 35% too narrow, by our tests."], "values": {"r²SCAN_gap_without_the_coupling_eV": 1.57, "r²SCAN_gap_with_the_coupling_eV": 1.54, "valence_top_at": "zone-boundary point k = (0.5, 0, 0.5)", "conduction_bottom_at": "zone-boundary point k = (0.5, 0, 0.5)", "valence_spin_splitting_meV": 0, "valence_spin_splitting_coefficient_α_eV_Å": 0, "conduction_spin_splitting_meV": 0, "conduction_spin_splitting_coefficient_α_eV_Å": 0}, "structure": {"cell": {"a": 10.279, "c": 6.372}, "sites": [["In", "8h", 0.1912, 0.4091, 0], ["Ga", "2a", 0, 0, 0], ["Br", "2b", 0, 0, 0.5], ["Br", "8h", 0.1211, 0.7311, 0]], "relaxed_in": "r²SCAN+rVV10", "starting_structure": "a calculated one from the Alexandria database"}, "ground_state": {"method": "r²SCAN+rVV10", "program": "dft", "energy_above_hull_meV_per_atom": 100, "magnetic_order": "none"}, "notes_on_the_results": {"notes": ["Without the coupling, neither edge is a threefold level that lies clear of the other bands, so no split-off energy is given.", "The remaining notes are on the crystal's structure and ground state.", "The crystal's relaxation began in space group I4 with 10 atoms in the primitive cell, and ended within 0.03 Å of the higher symmetry of space group I4/m."]}, "run_times": {"this_property": ["r²SCAN single point, 2 runs (10 atoms): 11 s (32 k-points) and 29 s (108 k-points) on 4 vCPUs (Intel Xeon).", "r²SCAN single point with band energies, 2 runs (10 atoms, 32 k-points): 31 s (bands at 24 k-points) and 35 s (bands at 38 k-points) on 4 vCPUs (Intel Xeon).", "r²SCAN+SOC single point with band energies (10 atoms, 32 k-points, with a search for the band edges over many further k-points): 18 s on 16 vCPUs (Intel Xeon).", "Together these used 12 vCPU-minutes."]}}